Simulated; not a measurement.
{"formula": "Ba2CrO4", "space_group": "P2_1/c", "property": "surface energy and band edges", "of": {"face": "(0 0 1)", "termination": "Ba, with O at 0.32 Å beneath it as cut", "pattern": "2 of 2 that end so"}, "method": {"name": "r²SCAN+U (U = 1 eV on Cr) on a slab, with HSE06 for the band edges that are marked so", "program": "dft", "known_error": "Magnets with a gap are untested, and on ten faces of other crystals ionisation energies were on average 0.8 eV too low in r²SCAN and 0.4 eV off in HSE06, and up to 1.7 and 1.1 too low. No slab in those tests had a U."}, "notes": ["The slab was started in the crystal's magnetic order, and no other was tried at the face.", "The band edges are the crystal's own, and leave out the face's states in the gap.", "The moments are sizes, for each element's outermost atoms, however deep those lie. Each is within a sphere whose radius is about 0.4 of its atom's shortest bond, so a change in that bond at the face changes the value by that alone.", "The cut breaks 17.5 Ba–O (2.68 to 3.16 Å) bonds per nm², for the two new faces together.", "In the slab's middle, the orbitals that have a U started from the crystal's own filling. Near its faces they went on from a thinner slab's, which had started from that too. The free atoms were slightly shaken. The outer ions' other fillings weren't searched, and one may lie lower.", "The slab is bare and stoichiometric. A learned potential (PET-OMat) chose its cut and starting positions, from which r²SCAN+U relaxed it, with its middle held. A reconstruction may have been missed.", "The remaining notes are on the crystal's structure and ground state.", "In our tests on oxides, the gap in r²SCAN with a U missed measured ones by 0.5 eV on average, and was about as often too wide as too narrow.", "r²SCAN+U can choose the wrong magnetic order, or give one to a crystal that really has none.", "With a U, an order of the d orbitals can distort a crystal far more than it really does."], "caution": "Some of these results are doubtful; see the notes after them.", "structure": {"cell": {"a": 5.972, "b": 7.636, "c": 11.801, "beta": 117.61}, "sites": [["Ba", "4e", 0.0358, 0.0023, 0.3035], ["Ba", "4e", 0.3156, 0.1533, 0.0742], ["Cr", "4e", 0.3367, 0.7184, 0.0803], ["O", "4e", 0.1477, 0.678, 0.6404], ["O", "4e", 0.2198, 0.6847, 0.4246], ["O", "4e", 0.2992, 0.0089, 0.5758], ["O", "4e", 0.3451, 0.217, 0.8346]], "relaxed_in": "r²SCAN+U (U = 1 eV on Cr)", "starting_structure": "a measured one from the Crystallography Open Database", "slab": {"atoms": 56, "thickness_A": 20.9, "surface_cell": {"a": 5.97, "b": 7.64, "gamma": 90.0}}}, "values": {"surface_energy_J_per_m2": 0.61, "ionisation_energy_eV": 2.3, "electron_affinity_eV": 0.43, "ionisation_energy_hse06_eV": 3.33, "electron_affinity_hse06_eV": 0.02, "filled_surface_states_above_valence_top_eV": 0.12, "tensile_surface_stress_averaged_over_directions_N_per_m": 0.5, "outer_atoms_move_out_from_slab_middle_A": {"Ba": -0.17}, "moment_within_spheres_of_topmost_atoms_μB": {"Cr": 1.47}, "their_moment_within_spheres_in_the_crystal_μB": {"Cr": 1.48}}, "ground_state": {"method": "r²SCAN+U", "program": "dft", "energy_above_hull_meV_per_atom": 0, "magnetic_order": "ferrimagnetic", "kind_of_order_is_decided_in_this_method": false}, "notes_on_the_results": {"notes": ["In HSE06 the crystal and the slab may have their open shells in different states, so its band edges are less sure.", "The surface stress isn't converged with thickness: a thinner slab gives 0.1 N/m.", "Another cut of this face gives 0.61 J/m².", "The remaining notes are on the crystal's structure and ground state.", "The crystal's relaxation began in space group Pna2_1 with 28 atoms in the primitive cell, and didn't keep that symmetry.", "The magnetic order is undecided, since the lowest states are too close to rank with confidence."]}, "run_times": {"this_property": ["The learned potential PET-OMat, first guess at the structure, which DFT may not use (28 atoms): 10 s on 4 vCPUs (Intel Xeon).", "The learned potential PET-OMat, screening and relaxations of candidate slabs, 4 runs: from 2.2 min (at most 96 atoms, 1 face) to 10 min (at most 96 atoms, 12 faces) on 16 vCPUs (AMD EPYC), summing to 19 min.", "r²SCAN+U relaxation in a fixed cell, 15 runs (spin-polarised): from 65 s (28 atoms, 9 k-points, cell with vacuum, 5 steps) to 7.2 min (56 atoms, 6 k-points, cell with vacuum, 26 steps) on 16 vCPUs (AMD EPYC), summing to 46 min.", "r²SCAN+U single point, 20 runs (spin-polarised): from 21 s (28 atoms, 6 k-points, cell with vacuum) to 5.1 min (84 atoms, 15 k-points, cell with vacuum) on 16 vCPUs (AMD EPYC), summing to 28 min.", "r²SCAN+U single point with band energies, 6 runs (spin-polarised): from 21 s (28 atoms, 18 k-points, bands at 1 k-point) to 9.2 min (84 atoms, 15 k-points, bands at 22 k-points, cell with vacuum) on 16 vCPUs (AMD EPYC), summing to 30 min.", "HSE06 single point with band energies (28 atoms, 18 k-points, bands at 4 k-points, spin-polarised): 1.9 min on 16 vCPUs (AMD EPYC).", "HSE06 single point, 2 runs (28 atoms, 6 k-points, spin-polarised, cell with vacuum): 16 to 35 min each on 16 vCPUs (AMD EPYC).", "HSE06 single point, unfinished, 3 runs (56 atoms, 6 k-points, spin-polarised, cell with vacuum): 5.0 h each on 16 vCPUs (AMD EPYC), summing to 15 h.", "Together these used 287 vCPU-hours.", "These runs were for 6 cuts of its faces together."]}}